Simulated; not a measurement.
{"formula": "ScTa3Fe8", "space_group": "R3m", "property": "magnetic ground state among collinear orders", "method": {"name": "r²SCAN", "program": "dft", "known_error": "On metals of V to Ni other than oxides and halides in our tests, it told rightly whether a magnet has a net moment or is an antiferromagnet in 82 of 96, made strong magnets' net moments 14% too large on average, and gave moments to 13 of 22 that have no magnetic order. Its competing phases and elements may have used any of our builds. Put on one zero, their energies agreed within 0.13 meV per atom in nine of ten, but about one magnetic run in fifty ended in another state."}, "notes": ["The moments are spins alone, and a site's is that within a sphere whose radius is about 0.4 of its atom's shortest bond.", "A label such as Ta1 counts that element's sites, in the structure's order.", "The values with spin–orbit coupling rest on a further run, with no atom moved and the spins started along c. All the others leave it out.", "The polarisation is averaged over about 0.1 eV.", "Moments that are too large can reverse the polarisation's sign, as they do in iron.", "r²SCAN puts the magnetic metals Cr, Fe and Co too low in energy beside many of their compounds, so one that has been made can seem unstable, most of all where that element is among its competing phases.", "In our tests r²SCAN made most magnetic metals' net moments too large, a few by over half. A weak moment can be several times too large, and even a large one may not be real."], "caution": "Some of these results are doubtful; see the notes after them.", "values": {"magnetic_order": "ferrimagnetic", "kind_of_order_is_decided_in_this_method": true, "net_moment_μB_per_formula_unit": 15.37, "magnetisation_T": 1.09, "site_moments_μB": {"Sc": -0.45, "Ta1": -0.45, "Ta2": -0.34, "Ta3": -0.69, "Fe1": 2.34, "Fe2": 2.43, "Fe3": 2.41, "Fe4": 2.4}, "spin_polarisation_at_fermi_level_percent": 27, "with_spin_orbit": {"sizes_of_spin_moments_μB": {"Sc": 0.45, "Ta": {"from": 0.34, "to": 0.69}, "Fe": 2.38}, "net_spin_moment_μB_per_formula_unit": 15.25}, "without_it_on_the_same_k_points": {"sizes_of_spin_moments_μB": {"Sc": 0.45, "Ta": {"from": 0.35, "to": 0.7}, "Fe": 2.38}, "net_spin_moment_μB_per_formula_unit": 15.25}, "list_of_orders": [{"order": "parallel spins on Fe1, Fe2, Fe3 and Fe4 with Ta3 opposed", "energy_meV_per_magnetic_atom": 0}, {"order": "spins opposed in all of the Fe2–Fe4 pairs at 2.42 Å, none of the Fe2–Fe3 pairs at 2.43 Å, none of the Fe1–Fe4 pairs at 2.44 Å and none of the Fe1–Fe3 pairs at 2.45 Å", "energy_meV_per_magnetic_atom": 28}, {"order": "spins opposed in none of the Fe2–Fe4 pairs at 2.42 Å, all of the Fe2–Fe3 pairs at 2.43 Å, none of the Fe1–Fe4 pairs at 2.44 Å and none of the Fe1–Fe3 pairs at 2.45 Å", "energy_meV_per_magnetic_atom": 33}]}, "structure": {"cell": {"a": 4.873, "c": 23.88}, "sites": [["Sc", "3a", 0, 0, 0], ["Ta", "3a", 0, 0, 0.1259], ["Ta", "3a", 0, 0, 0.4991], ["Ta", "3a", 0, 0, 0.6238], ["Fe", "3a", 0, 0, 0.3121], ["Fe", "3a", 0, 0, 0.8125], ["Fe", "9b", 0.1666, 0.8334, 0.3962], ["Fe", "9b", 0.1668, 0.8332, 0.8951]], "relaxed_in": "r²SCAN", "starting_structure": "a calculated one from the Alexandria database"}, "ground_state": {"method": "r²SCAN", "program": "dft", "energy_above_hull_meV_per_atom": 7}, "notes_on_the_results": {"notes": ["By their coarse meshes of k-points, the list's energies can be several meV off.", "This is the lowest state found from 28 collinear starts. The list's distances and energies, per Fe, are from rougher runs with fewer k-points, on the structure relaxed from parallel spins. With the two compared states relaxed and with the full k-points, the best other state whose large spins aren't parallel lies 24 meV per Fe higher. The best other state turns over less often than the simplest orders do, as with two layers up and two down, or unevenly, as with one spin in four. Against parallel spins, the lowest of the simplest lies at +76 meV per Fe with the full k-points. The list leaves out further states, from +55 up."]}}